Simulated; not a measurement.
{"formula": "Na3TaS4", "space_group": "Fdd2", "property": "effective masses", "method": {"name": "r²SCAN without spin–orbit coupling or phonons, as the bare bands' conductivity masses, averaged over each edge's carriers at 300 K", "program": "The DFT code and BoltzTraP2 26.3.1", "known_error": "We have no test on bands as narrow as its holes', whose masses depend strongly on the functional, and whose real carriers often hop as small polarons, while in our tests the electrons' masses of 12 semiconductors were 8% off HSE06's."}, "notes": ["A carrier's mass is the harmonic mean over directions.", "The distance to the next band is the least at one k-point, among the states within 0.1 eV of the edge.", "A density-of-states mass gives the effective density of states at 300 K, and can lie under the conductivity mass where a band isn't parabolic.", "The remaining notes are on the crystal's structure and ground state.", "The gap in r²SCAN is typically 20 to 30% too narrow, by our tests."], "values": {"electron_mass_mₑ": 1.6, "electron_masses_by_direction_mₑ": {"along a": 1.4, "along b": 1.5, "along c": 1.9}, "electron_density_of_states_mass_mₑ": 1.5, "effective_density_of_conduction_states_at_300_K_per_cm3": 4.4e+19, "conduction_bottom_at": "Γ", "distance_to_the_next_conduction_band_eV": 0.04, "hole_mass_mₑ": 14, "hole_masses_by_direction_mₑ": {"along c": 9.6, "along b": 15, "along a": 28}, "hole_density_of_states_mass_mₑ": 7.9, "effective_density_of_valence_states_at_300_K_per_cm3": 5.6e+20, "valence_top_at": "Γ", "distance_to_the_next_valence_band_eV": 0.0}, "structure": {"cell": {"a": 27.12, "b": 28.482, "c": 7.916}, "sites": [["Na", "8a", 0, 0, 0], ["Na", "8a", 0, 0, 0.4833], ["Na", "16b", 0.0028, 0.2469, 0.0132], ["Na", "16b", 0.026, 0.377, 0.7275], ["Na", "16b", 0.0937, 0.144, 0.3671], ["Na", "16b", 0.1105, 0.3434, 0.157], ["Na", "16b", 0.1208, 0.4725, 0.2209], ["Ta", "16b", 0.0104, 0.1147, 0.7969], ["Ta", "16b", 0.1232, 0.0069, 0.2922], ["S", "16b", -0.0002, 0.3447, 0.0534], ["S", "16b", 0.0501, 0.1586, 0.9943], ["S", "16b", 0.0545, 0.0488, 0.7444], ["S", "16b", 0.0566, 0.0535, 0.2485], ["S", "16b", 0.0645, 0.4062, 0.4063], ["S", "16b", 0.0754, 0.2868, 0.7427], ["S", "16b", 0.0836, 0.2494, 0.2959], ["S", "16b", 0.0961, 0.436, 0.8879]], "relaxed_in": "r²SCAN", "starting_structure": "a calculated one from the Materials Project"}, "ground_state": {"method": "r²SCAN", "program": "dft", "energy_above_hull_meV_per_atom": 0, "magnetic_order": "none"}, "run_times": {"this_property": ["r²SCAN single point with band energies, 6 runs (64 atoms, 12 k-points): from 36 s (bands at 4 k-points) to 18 min (bands at 320 k-points) on 16 vCPUs, summing to 39 min.", "BoltzTraP2, band interpolation and Boltzmann transport (64 atoms, 32 bands, 168 irreducible k-points): 14 s on 4 vCPUs (AMD EPYC).", "Together these used 10 vCPU-hours."]}}